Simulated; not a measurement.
{"formula": "PrH2", "space_group": "Fm-3m", "property": "orbital make-up of the electronic states", "method": {"name": "r²SCAN, with Löwdin's projections of the states", "program": "our DFT code", "known_error": "In our tests on 61 crystals, our DFT code and VASP agreed within 0.05 eV on a centre and 1 point on a share nine times in ten, but another choice of orbitals often changes a share by 10 to 60% of itself, and typically moves a centre by 0.1 eV, or by 0.3 for an early metal's d and 0.7 for a metal's p."}, "notes": ["Our DFT code projects the states on free atoms' orbitals, made orthogonal by Löwdin's method, and our own script averages over energy, so counts and shares are approximate.", "A shell's centre is the mean energy of the middle 80% of its filled states, over all its element's atoms, and its marks are the means around their 10% and 90% points. Its count includes its share of the bonds, so a formally empty shell has one too.", "Energies are from the Fermi level, and states are counted down to −12 eV, or −17 for Pr 5d. A shell may have gaps between its marks, so its centre is a mean and needn't be a level. Weight in a distant band can pull a mark far out, and the centre too.", "Densities of states are of both spins, and are converged to about 5%, except beside narrow peaks and in dips. Those at the Fermi level are averaged over about 0.1 eV, so beside a steep edge they take in its tail.", "The rest of the states lies in shells that aren't named, such as most elements' outer s, or in no orbital, as between the atoms. Most metals' empty p shells aren't projected on, so their neighbours' counts and shares take in part of that weight.", "The d shell of Pr is wide enough to take in part of the neighbours' states, so its weight in the filled states and at the Fermi level can be too high.", "The remaining notes are on the crystal's structure and ground state.", "Pr is calculated as trivalent, with its 4f electrons held in the core, so their moment and levels are left out. Its PAW file is pslibrary's, regenerated with an added f projector that was set by agreement with VASP."], "structure": {"cell": {"a": 5.559}, "sites": [["Pr", "4a", 0, 0, 0], ["H", "8c", 0.25, 0.25, 0.25]], "relaxed_in": "r²SCAN", "starting_structure": "a measured one, of the deuterated compound, from the Crystallography Open Database"}, "values": {"filled_shells": {"Pr 5d": {"electrons_per_atom": 2.1, "centre_eV": -2.79, "lower_mark_eV": -5.2, "upper_mark_eV": -0.3}, "H 1s": {"electrons_per_atom": 1.2, "centre_eV": -4.39, "lower_mark_eV": -5.6, "upper_mark_eV": -3.5}}, "states_at_the_fermi_level_per_eV_per_atom": 0.26, "mean_states_per_eV_per_atom_in_ranges_from_the_fermi_level": {"−1.5 to 0 eV": 0.22, "−0.3 to 0 eV": 0.27, "0 to 0.3 eV": 0.25, "0 to 1.5 eV": 0.29}, "shares_at_the_fermi_level_percent": {"Pr 5d": 91, "H 1s": 1, "the rest": 7}, "states_at_the_fermi_level_per_eV_per_atom_of_its_element": {"Pr 5d": 0.71, "H 1s": 0.005}}, "ground_state": {"method": "r²SCAN", "program": "our DFT code", "energy_above_hull_meV_per_atom": 0, "magnetic_order_without_4f_moments": "none"}, "notes_on_the_results": {"notes": ["Within 1.5 eV of the Fermi level the density of states, per eV and atom and averaged over about 0.1 eV, is highest (0.55) at +1.35 eV. Within 1.5 eV of the Fermi level it is lowest (0.065) at the lower end of that range."]}, "run_times": {"this_property": ["Our DFT code, r²SCAN single point with density of states (3 atoms, 11×11×11 k-mesh, 20×20×20 k-mesh for the density of states): 4 s on 4 vCPUs (AMD EPYC)."]}}